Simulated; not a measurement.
{"material": "amorphous SiO₂/largely crystalline HfO₂ with an oxide layer of 50% B and 50% Mo", "family": "dipole layers between amorphous silica and largely crystalline hafnia", "design": {"dopant": "Mo", "codopant": "B", "share": 50}, "added_cations_1e14_per_cm2": {"B": 3.63, "Mo": 3.63}, "method": "Learned potentials made this structure. NEP89 quenched the two films, and PET-MAD relaxed them, and then, with every mass set to 25 u, melted the middle of the stack at 5000 K, held it at 3200 K for 4.5 ps, cooled it to 1400 K in 9 ps and then to 100 K, and relaxed it. r²SCAN at 500 eV (PAW, Γ point, dipole correction) then relaxed it for up to 12 steps, towards 0.12 eV/Å. Atoms tagged 0 stayed where the potentials put them, and those tagged 2 moved as one body. The undoped stacks' and crystalline oxides' values were calculated beforehand in the DFT code, with the same PAW files. A threshold shift is the vacuum step of a blank, which is the same stack with a layer of HfO₂, less this stack's.", "check_against_measurements": "This method missed its check: for six elements, differences between mean shifts were 0.32 V off, where 0.25 was allowed and predicting no change gives 0.44. That supports a large change's direction, and not its size. The other quantities are unchecked. No measured shift was compared for B. No measured shift was compared for Mo.", "limits": "There is no silicon channel, gate metal or fixed charge, and the layer was put at the interface by hand. The potentials have no explicit long-range electrostatics. PET-MAD's energies favour large dipoles more than r²SCAN's do, so it probably exaggerates differences between layers. The slab's free faces can set its gap. The melt's height is fixed by an assumed volume for each oxide, which the added thickness mostly repeats.", "note": "This is one small glass. Its step scatters from glass to glass by 0.6 to 1.2 V, depending on the layer, so only the mean of many is a prediction. A state's shares are as the DFT code divides it among the atoms, and another division would give other shares.", "zero_of_the_shifts": "The blank only adds HfO₂ to HfO₂, which should shift nothing, yet its vacuum step lies 0.26 ± 0.05 V from that of the stack with no layer, for an unknown cause. So the zero of these shifts is unsure by about that much, and those from the blank were mostly more negative than the measured ones. This layer's mean shift is negative from the blank and positive from the stack with no layer, so the calculation doesn't show which way it moves a threshold.", "threshold_shift_of_all_cells_V": {"mean": -0.224, "standard_error": 0.072, "cells": 122, "mean_from_the_stack_with_no_layer": 0.048}, "r2SCAN": {"vacuum_step_hafnia_less_silica_eV": -1.153, "slab_gap_eV": 2.278, "highest_filled_state_shares": {"Si": 0.0, "O": 0.95, "Hf": 0.05, "B": 0.0, "Mo": 0.0}, "lowest_empty_state_shares": {"Si": 0.0, "O": 0.36, "Hf": 0.04, "B": 0.01, "Mo": 0.59}, "threshold_shift_V": -0.631, "largest_force_left_eV_per_angstrom": 0.118, "dopants": {"B": {"effective_coordination_number": 3.19, "oxygen_bond_angstrom": 1.396, "share_of_its_oxygens_on_Si": 0.08, "share_of_its_oxygens_on_Hf": 0.85}, "Mo": {"effective_coordination_number": 3.99, "oxygen_bond_angstrom": 1.796, "share_of_its_oxygens_on_Si": 0.18, "share_of_its_oxygens_on_Hf": 0.53}}, "Si_O_Si_bridges": 45, "oxygens_on_one_Si": 6, "O_O_bonds": 0}, "structure_from_the_learned_potentials": {"cell_angstrom": [10.5, 10.5, 30.0], "elements": "Si Si Si O O Si O Si O O O O O Si O Si O Si O O O Si O O Si O O O O O Si Si Si O Si Si O Si O O O O Si O Si O O O O O Si Si O O O Si Si O O O Si O O Si O O O O O O O O O O Hf O Hf Hf Hf O O Hf O O O O O O Hf Hf O Hf Hf O O Hf Hf O O Hf Hf Hf O O O Hf O Hf O Hf Hf O O O O O Hf O O Hf O O O O O O O O O O Hf O O O O O Hf O O Hf O O O Hf O B Mo O Mo O O Mo Mo O O B O O B O O O O O B O O O O O", "tags": "01111111100001010101110111110010001100111110011111000000000100001001011121112222112112211221212212122121211122121112112211112121121122212122222111111111111111111111111111", "positions_angstrom": [[6.223, 4.49, 6.696], [6.057, 4.52, 9.792], [8.285, 2.611, 10.932], [3.787, 2.755, 12.393], [8.544, 7.463, 12.896], [1.271, 5.639, 10.843], [0.968, 4.965, 9.421], [9.486, 7.27, 11.613], [10.393, 5.922, 11.661], [4.187, 0.811, 6.045], [7.568, 8.087, 6.147], [6.368, 3.982, 8.224], [7.666, 4.291, 5.948], [4.633, 6.737, 13.608], [9.73, 7.758, 7.628], [4.675, 1.434, 12.169], [4.166, 2.169, 8.24], [7.408, 2.09, 13.713], [9.373, 4.705, 7.882], [8.478, 2.613, 12.581], [4.125, 0.126, 12.924], [3.352, 9.278, 12.545], [4.89, 8.663, 6.5], [4.798, 6.536, 17.514], [7.765, 6.942, 14.216], [6.24, 6.09, 10.26], [8.514, 7.171, 10.329], [6.692, 9.089, 10.649], [3.679, 10.112, 8.339], [10.27, 10.38, 7.356], [7.272, 10.31, 9.639], [9.988, 9.17, 8.37], [6.169, 7.696, 6.956], [6.127, 0.39, 8.521], [6.962, 7.543, 10.037], [3.766, 4.263, 11.801], [9.416, 6.224, 5.599], [9.2, 7.764, 6.094], [9.584, 3.187, 10.128], [2.208, 4.636, 11.646], [2.208, 9.185, 13.704], [2.546, 9.469, 11.146], [1.397, 8.552, 10.48], [8.571, 9.499, 9.047], [10.389, 3.931, 8.895], [4.298, 7.971, 12.566], [7.869, 1.102, 10.445], [7.058, 3.622, 10.675], [9.92, 9.256, 14.549], [0.034, 8.514, 11.406], [9.216, 4.729, 6.252], [3.746, 9.859, 6.719], [6.428, 7.874, 8.58], [5.076, 3.48, 6.09], [2.205, 9.547, 6.178], [0.645, 10.102, 6.023], [0.906, 2.618, 6.353], [0.977, 9.071, 8.99], [0.717, 1.18, 5.551], [4.548, 4.242, 10.364], [3.995, 2.358, 6.619], [5.842, 6.102, 6.658], [2.51, 2.918, 6.227], [4.596, 0.791, 9.002], [4.661, 1.034, 10.589], [0.59, 2.769, 7.973], [10.373, 3.712, 5.676], [1.997, 7.046, 10.498], [10.183, 8.895, 5.328], [6.235, 6.614, 13.865], [6.102, 1.735, 12.842], [4.334, 5.316, 12.882], [9.831, 4.574, 22.85], [9.606, 3.686, 19.865], [9.68, 4.369, 15.821], [2.982, 3.838, 19.021], [1.082, 0.439, 23.143], [6.331, 8.348, 24.24], [2.827, 3.101, 24.242], [6.331, 9.822, 22.851], [6.906, 3.159, 19.272], [10.069, 1.807, 20.42], [6.33, 1.849, 22.658], [1.157, 0.433, 20.974], [4.186, 8.794, 17.668], [4.579, 1.804, 24.615], [1.081, 1.81, 24.616], [4.503, 0.683, 21.011], [8.346, 4.886, 18.999], [9.831, 3.103, 24.243], [2.832, 9.824, 22.857], [9.588, 7.667, 20.633], [6.328, 3.1, 24.242], [2.776, 4.934, 16.359], [1.081, 7.058, 24.616], [9.834, 8.352, 24.244], [3.033, 2.232, 20.494], [2.831, 1.852, 22.657], [1.244, 3.061, 20.705], [4.58, 0.438, 23.142], [4.578, 5.686, 23.136], [6.358, 1.73, 20.518], [6.334, 7.098, 22.653], [4.481, 6.167, 20.926], [8.077, 1.805, 24.614], [1.107, 4.669, 19.321], [7.951, 4.091, 16.964], [5.096, 4.224, 18.756], [8.082, 7.055, 24.609], [1.08, 5.691, 23.14], [6.394, 7.14, 20.53], [1.077, 4.252, 24.669], [5.914, 0.311, 19.019], [0.22, 1.402, 18.555], [6.182, 8.142, 18.712], [4.579, 4.246, 24.664], [0.561, 10.147, 17.862], [2.259, 6.45, 18.721], [9.837, 1.854, 22.659], [2.832, 8.35, 24.242], [4.27, 8.72, 20.425], [4.809, 3.182, 20.553], [3.773, 7.06, 14.93], [8.2, 1.046, 20.932], [8.079, 4.247, 24.665], [8.048, 5.894, 20.998], [9.833, 9.824, 22.856], [7.852, 8.487, 20.798], [9.608, 6.464, 19.053], [6.33, 4.571, 22.85], [2.715, 7.255, 20.546], [10.208, 9.477, 19.624], [4.582, 7.053, 24.609], [2.83, 7.101, 22.656], [9.841, 7.104, 22.656], [6.446, 5.622, 19.116], [8.079, 5.686, 23.138], [1.19, 5.844, 20.983], [2.828, 4.574, 22.854], [8.081, 0.436, 23.143], [4.583, 9.494, 24.667], [8.079, 9.496, 24.668], [1.083, 9.5, 24.672], [2.964, 6.821, 16.775], [1.071, 4.039, 14.931], [1.05, 9.599, 20.308], [4.332, 10.043, 19.165], [7.105, 3.075, 14.983], [7.961, 9.946, 15.695], [6.558, 10.448, 16.448], [7.999, 0.662, 14.303], [0.936, 8.484, 14.795], [1.028, 1.866, 15.002], [9.814, 2.355, 15.418], [1.412, 8.314, 16.587], [6.832, 3.557, 16.297], [1.136, 1.464, 13.382], [8.631, 5.797, 14.908], [5.175, 7.778, 17.937], [2.666, 2.618, 15.684], [2.034, 9.427, 19.203], [0.037, 4.635, 17.524], [1.206, 0.337, 15.958], [5.63, 3.58, 16.902], [2.251, 3.936, 15.669], [1.105, 8.458, 21.154], [0.75, 6.854, 14.37], [9.173, 9.967, 16.997], [7.573, 8.216, 15.26], [3.345, 1.011, 18.811]]}, "structure_after_r2SCAN": {"cell_angstrom": [10.5, 10.5, 30.0], "elements": "Si Si Si O O Si O Si O O O O O Si O Si O Si O O O Si O O Si O O O O O Si Si Si O Si Si O Si O O O O Si O Si O O O O O Si Si O O O Si Si O O O Si O O Si O O O O O O O O O O Hf O Hf Hf Hf O O Hf O O O O O O Hf Hf O Hf Hf O O Hf Hf O O Hf Hf Hf O O O Hf O Hf O Hf Hf O O O O O Hf O O Hf O O O O O O O O O O Hf O O O O O Hf O O Hf O O O Hf O B Mo O Mo O O Mo Mo O O B O O B O O O O O B O O O O O", "tags": "01111111100001010101110111110010001100111110011111000000000100001001011121112222112112211221212212122121211122121112112211112121121122212122222111111111111111111111111111", "positions_angstrom": [[6.223, 4.49, 6.696], [6.09, 4.515, 9.786], [8.307, 2.594, 10.906], [3.902, 2.735, 12.392], [8.667, 7.378, 12.877], [1.337, 5.595, 10.787], [1.021, 4.936, 9.363], [9.554, 7.227, 11.561], [10.439, 5.869, 11.563], [4.187, 0.811, 6.045], [7.568, 8.087, 6.147], [6.368, 3.982, 8.224], [7.666, 4.291, 5.948], [4.813, 6.698, 13.461], [9.73, 7.758, 7.628], [4.731, 1.376, 12.166], [4.166, 2.169, 8.24], [7.529, 1.862, 13.637], [9.373, 4.705, 7.882], [8.546, 2.528, 12.536], [4.136, 0.074, 12.901], [3.486, 9.194, 12.413], [4.89, 8.663, 6.5], [5.079, 6.208, 17.355], [7.914, 6.785, 14.177], [6.274, 6.082, 10.258], [8.539, 7.184, 10.308], [6.705, 9.089, 10.645], [3.679, 10.112, 8.339], [10.27, 10.38, 7.356], [7.272, 10.307, 9.628], [9.988, 9.17, 8.37], [6.169, 7.696, 6.956], [6.127, 0.39, 8.521], [6.979, 7.545, 10.032], [3.822, 4.217, 11.747], [9.416, 6.224, 5.599], [9.2, 7.764, 6.094], [9.604, 3.193, 10.125], [2.26, 4.58, 11.598], [2.306, 8.929, 13.493], [2.676, 9.407, 11.022], [1.464, 8.514, 10.438], [8.571, 9.499, 9.047], [10.389, 3.931, 8.895], [4.513, 7.945, 12.422], [7.882, 1.105, 10.4], [7.085, 3.621, 10.683], [10.082, 8.988, 14.47], [0.118, 8.462, 11.387], [9.216, 4.729, 6.252], [3.746, 9.859, 6.719], [6.428, 7.874, 8.58], [5.076, 3.48, 6.09], [2.205, 9.547, 6.178], [0.645, 10.102, 6.023], [0.906, 2.618, 6.353], [0.977, 9.071, 8.99], [0.717, 1.18, 5.551], [4.574, 4.209, 10.305], [3.995, 2.358, 6.619], [5.842, 6.102, 6.658], [2.51, 2.918, 6.227], [4.596, 0.791, 9.002], [4.672, 1.011, 10.584], [0.59, 2.769, 7.973], [10.373, 3.712, 5.676], [2.06, 7.003, 10.445], [10.183, 8.895, 5.328], [6.391, 6.504, 13.752], [6.196, 1.561, 12.786], [4.42, 5.295, 12.772], [10.328, 4.17, 22.563], [10.058, 3.3, 19.612], [9.898, 4.109, 15.576], [3.375, 3.508, 18.788], [1.579, 0.035, 22.856], [6.828, 7.943, 23.953], [3.324, 2.697, 23.956], [6.828, 9.417, 22.564], [7.331, 3.056, 19.263], [10.537, 1.438, 20.167], [6.828, 1.445, 22.371], [1.678, 0.082, 20.702], [4.484, 8.475, 17.365], [5.076, 1.4, 24.328], [1.578, 1.405, 24.328], [4.988, 0.285, 20.727], [8.814, 4.56, 18.757], [10.328, 2.699, 23.956], [3.329, 9.42, 22.57], [10.084, 7.341, 20.392], [6.825, 2.696, 23.955], [2.95, 4.754, 15.97], [1.578, 6.653, 24.329], [10.331, 7.948, 23.957], [3.439, 1.817, 20.163], [3.328, 1.447, 22.37], [1.69, 2.698, 20.488], [5.078, 0.033, 22.855], [5.076, 5.282, 22.849], [6.825, 1.447, 20.274], [6.831, 6.694, 22.366], [4.976, 5.677, 20.481], [8.574, 1.4, 24.327], [1.485, 4.309, 19.09], [8.267, 3.732, 16.814], [5.471, 4.12, 18.79], [8.579, 6.65, 24.322], [1.577, 5.286, 22.853], [6.88, 6.866, 20.225], [1.574, 3.847, 24.382], [6.535, -0.031, 18.838], [0.797, 1.125, 18.31], [6.444, 7.962, 18.422], [5.076, 3.841, 24.377], [0.956, 9.85, 17.614], [2.605, 6.112, 18.495], [10.334, 1.449, 22.372], [3.329, 7.946, 23.955], [4.75, 8.324, 20.196], [5.173, 2.794, 20.366], [3.971, 7.03, 14.784], [8.66, 0.725, 20.658], [8.576, 3.843, 24.378], [8.519, 5.572, 20.732], [10.33, 9.42, 22.569], [8.328, 8.171, 20.451], [10.211, 6.082, 18.895], [6.827, 4.167, 22.563], [3.168, 6.898, 20.272], [10.641, 9.203, 19.404], [5.079, 6.648, 24.322], [3.327, 6.697, 22.369], [10.339, 6.699, 22.37], [7.011, 5.498, 18.733], [8.577, 5.282, 22.851], [1.71, 5.455, 20.747], [3.325, 4.169, 22.567], [8.578, 0.032, 22.856], [5.08, 9.09, 24.38], [8.577, 9.092, 24.381], [1.58, 9.095, 24.386], [3.233, 6.569, 16.591], [1.23, 3.777, 14.623], [1.531, 9.264, 20.016], [4.957, 9.677, 18.931], [7.226, 2.787, 14.93], [8.21, 9.77, 15.585], [6.814, 10.342, 16.305], [8.18, 0.418, 14.117], [1.106, 8.204, 14.63], [1.243, 1.602, 14.751], [10.037, 2.078, 15.208], [1.616, 8.007, 16.407], [7.064, 3.285, 16.249], [1.266, 1.202, 13.126], [8.745, 5.574, 14.801], [5.452, 7.483, 17.654], [2.894, 2.412, 15.307], [2.451, 9.111, 18.902], [0.29, 4.31, 17.262], [1.479, 0.053, 15.684], [5.919, 3.38, 16.928], [2.446, 3.722, 15.311], [1.588, 8.107, 20.862], [0.882, 6.589, 14.166], [9.45, 9.864, 16.856], [7.762, 8.014, 15.279], [3.963, 0.605, 18.486]]}, "run_times": ["melt and quench of 2 cells with the learned potential PET-MAD, 64 runs (170 atoms): 2,168 to 5,358 s each on 4 vCPUs (AMD EPYC, Intel Xeon).", "r²SCAN relaxation, 128 runs (170 atoms): 112 to 1,341 s each on 16 vCPUs (AMD EPYC, Intel Xeon).", "HSE06 single point, 4 runs (170 atoms): 652 to 922 s each on 16 vCPUs (AMD EPYC, Intel Xeon)."]}